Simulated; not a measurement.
{"formula": "Zr2Co2Pd", "space_group": "P4/mbm", "property": "Bader charges", "method": {"name": "r²SCAN, with Bader's analysis of the density", "program": "our DFT code", "known_error": "In our tests on over 100 crystals, our DFT code's and VASP's mean charges of an element differed by 0.01 e in the median, and by about 0.3 e at most, in perchlorates, where our DFT code's match a calculation with all the electrons."}, "notes": ["A Bader charge is not an oxidation state: in a salt it's usually smaller, and in an alloy it also counts how the atoms share the space.", "Our own script averages the atoms' charges, and gives any maximum of the density on a bond between two like atoms of a non-metal or metalloid to those atoms.", "Electrons between the atoms, as in an electride, count as an atom's unless the density has a maximum there.", "The remaining notes are on the crystal's structure and ground state.", "r²SCAN puts the magnetic metals Cr, Fe and Co too low in energy beside many of their compounds, so one that has been made can seem unstable, most of all where that element is among its competing phases.", "r²SCAN can give a metal moments that are too large, or that the real one lacks, and can choose the wrong order."], "caution": "The crystal's structure or ground state is in some doubt; see the notes after the results.", "values": {"mean_charges_e": {"Zr": 1.52, "Co": -1.01, "Pd": -1.04}, "mean_basin_volumes_Å3": {"Zr": 13.6, "Co": 15.8, "Pd": 21.1}}, "structure": {"cell": {"a": 6.99, "c": 3.276}, "sites": [["Zr", "4g", 0.1797, 0.6797, 0], ["Co", "4h", 0.3814, 0.8814, 0.5], ["Pd", "2b", 0, 0, 0.5]], "relaxed_in": "r²SCAN", "starting_structure": "a calculated one from the Alexandria database"}, "ground_state": {"method": "r²SCAN", "program": "our DFT code", "energy_above_hull_meV_per_atom": 85, "magnetic_order": "antiferromagnetic", "kind_of_order_is_decided_in_this_method": false}, "notes_on_the_results": {"notes": ["The remaining notes are on the crystal's structure and ground state.", "The magnetic order is undecided, since the lowest states are too close to rank with confidence."]}, "run_times": {"this_property": ["Our DFT code, r²SCAN single point with Bader charges (10 atoms, 550 k-points, spin-polarised): 49 s on 16 vCPUs (AMD EPYC)."]}}